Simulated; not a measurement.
{"material": "a (001) superlattice of perovskite BaTiO₃ and BaSnO₃, with 2 and 2 planes of cations in turn, stress-free", "wanted": "its permittivity, soft modes and gap, as a capacitor's dielectric", "series": ["a (001) superlattice of perovskite BaTiO₃ and another oxide, with 2 and 2 planes of cations in turn, stress-free: that oxide changes", "a (001) superlattice of perovskite BaTiO₃ and BaSnO₃, stress-free: the number of planes of each changes", "a (hkl) superlattice of perovskite BaTiO₃ and BaSnO₃, with 2 and 2 planes of cations in turn, stress-free: the layers' plane changes"], "method": "Plane-wave PAW DFT in VASP 6.6.1 (a patched build, r10), at 0 K and without spin, in a neutral periodic cell, Ba₈Ti₄Sn₄O₂₄. It has a cutoff of 600 eV, mostly the GW potentials, a correction for Pulay stress, and 8 k-points, moved a quarter of a step off Γ. The learned potential PET-MAD searched for distortions from 34 shaken starts, and PBEsol relaxed its lowest 3 minima and went on from the lowest. Each functional relaxed the atoms and the lattice itself, and went on downhill wherever a vibration at Γ was unstable, alone or with a strain, whose stiffness was taken from the learned potential. So only distortions with this cell's period were tried. Force constants are by central differences: along all 117 directions in PBEsol, and along the soft and polar ones (19 in r²SCAN+rVV10 and 18 in the LDA) in the others, with PBEsol's between the rest. Optical permittivities and Born charges are by perturbation theory, which VASP doesn't have for meta-GGAs. So each permittivity that is labelled r²SCAN+rVV10 has that functional's structure and forces, but PBEsol's optical part and Born charges on that structure. For fields of 1 MV/cm, the atoms are relaxed at fixed strain under the field's forces on their zero-field Born charges, with the symmetry that the field leaves. Gaps are on a finer mesh through Γ. A hybrid's is for the r²SCAN+rVV10 structure, as PBEsol's gap there plus the hybrid's change from it on a coarse mesh. The dielectric-dependent hybrid is PBE0 with its share of exact exchange set to 1 over PBEsol's mean optical permittivity there.", "definitions": "Permittivities are relative and at fixed strain, for one domain with classical ions at 0 K, and have no part from moving walls, hopping defects or carriers. a, b and c are the conventional axes of the ideal perovskite structure, as this cell deforms them. Where it shears them, values along a, b and c are along the three perpendicular directions that lie nearest to them. A mean is a third of the trace. A numerical range is for every force constant being 0.1 eV/Å² stiffer or softer, and a permittivity is given as over a value where a direction that carries a dipole is too flat to resolve. The permittivity between two fields is the change in electric displacement over the change in field, each applied to the relaxed cell. An axis's soft mode is the lowest transverse vibration that gives at least a tenth of the ions' permittivity along it, or else the one that gives most. Where several give about a tenth, a slight change in the forces can change which that is. A negative frequency is an imaginary one. A polar distortion is one that allows a polarisation which the ions on their ideal sites wouldn't, and may be only a dopant's off-centring. Shifts are from the nearest ideal sites, less the anions' mean shift. Their polarisation has no part from the electrons, and includes that of the atoms that move around a dopant or vacancy, which isn't ferroelectricity. Space groups hold within 0.012 Å, and coordinations are Hoppe's effective ones. A cell's framework is the bonds of the cations on Ti's sites, up to 1.3 times each one's mean length. The cell counts as its phase while it keeps most of the ideal framework's bonds, gains few others, and keeps roughly its shape, so it may be tilted, distorted, or rebuilt around a dopant.", "known_errors": ["Against measurements, where the first method is judged by marks that were set beforehand. In these checks alone, a cell with any polar distortion counts as having a 1/ε of 0, since none of the measured crystals is ferroelectric.", "1/ε of titanates and KTaO₃ at room temperature, in r²SCAN+rVV10, PBEsol and the LDA: 5 values are off by a mean 46%, 61% and 32%, or with signs −43%, −61% and −12% (mark 20%). That misses. Scored again afterwards, with each polar cell's own permittivity: 5 values are off by a mean 36%, 42% and 32%, or with signs −33%, −41% and −12%.", "1/ε of rutile, titanates and BaZrO₃ under 50 K, in r²SCAN+rVV10, PBEsol and the LDA: 6 values are off by a mean 32%, 49% and 31%, or with signs −27%, −49% and −2.7% (mark 20%). That misses.", "1/ε between undoped oxides or their axes, in r²SCAN+rVV10, PBEsol and the LDA: 20 changes are off by 23%, 24% and 26% of their mean size (mark 50%); the sign is right in 20, 20 and 20 of 20 (mark 80%). That passes. Scored again afterwards, with each polar cell's own permittivity: 20 changes are off by 24%, 26% and 26% of their mean size; the sign is right in 20, 19 and 20 of 20.", "Whether a crystal, alloy or strained film is ferroelectric when cold, in r²SCAN+rVV10, PBEsol and the LDA: it's right in 17, 15 and 17 of 19 (mark 80%). That passes.", "SrTiO₃'s permittivity between ±1 MV/cm at room temperature, from a fit that is probably extrapolated, and which of two directions in rutile a field lowers more, in r²SCAN+rVV10, PBEsol and the LDA: 1 value is off by 39%, 54% and 17%, or with signs 39%, 54% and 17% (mark 30%); the sign is right in 1, 1 and 1 of 1 (mark 100%). That misses.", "Undoped oxides' soft modes at room temperature, in r²SCAN+rVV10, PBEsol and the LDA: 11 values are off by a mean 17%, 27% and 15%, or with signs −14%, −27% and −9% (mark 15%). That misses.", "Undoped oxides' lattice constants at room temperature, in r²SCAN+rVV10, PBEsol and the LDA: 12 values are off by a mean 0.2%, 0.3% and 1.2%, or with signs −0.2%, −0.3% and −1.2% (mark 0.5%). That passes.", "Undoped oxides' optical permittivity, which for the first method is PBEsol's on its structure, in r²SCAN+rVV10, PBEsol and the LDA: 7 values are off by a mean 15%, 16% and 15%, or with signs 15%, 16% and 15% (mark 10%). That misses.", "Undoped oxides' gaps, mostly optical ones, in HSE06, the dielectric-dependent hybrid, r²SCAN+rVV10, PBEsol and the LDA: 18 values are off by a mean 8%, 6%, 29%, 42% and 40%, or with signs −2.6%, 3.0%, −29%, −42% and −40% (mark 10%); 11 changes are off by 38%, 20%, 38%, 48% and 43% of their mean size (mark 50%); the sign is right in 10, 11, 10, 9 and 10 of 11 (mark 80%). That passes.", "No superlattice has a check against measurements.", "A ferroelectric cell's permittivity is that of one frozen domain. So a dopant or strain that makes it more polar can lower it here, and yet raise it at room temperature, by bringing the Curie point nearer. No such permittivity has a check against measurements.", "A finer k-mesh moved a soft mode's force constant by up to 0.1 eV/Å² in rutile, anatase and SrTiO₃, which is about 3% of a permittivity of 100, and 30% of one of 1,000. Equivalent axes can differ by as much. Four cases were repeated whole on finer meshes, which moved their gaps by under 1%.", "In the first 63 repeats in Quantum ESPRESSO, with other potentials, PBEsol's 1/ε differed by a median 3%. Soft crystals differed more: KTaO₃'s permittivity was about 330 here and 2,500 there, and BaO's 109 and 75.", "The learned potential slightly favours polar forms. Of the first 135 cells that were searched again from another seed, two ended lower, by 1 and 4 meV per formula unit. "], "doubts": ["Some of these results are doubtful; see the notes after them."], "static_permittivity_normal_to_the_layers": {"r²SCAN+rVV10": 28.3, "PBEsol": 32.3, "LDA": 30.5}, "static_permittivity_along_a_b_c": {"r²SCAN+rVV10": [22.2, 22.2, 28.3], "PBEsol": [24.7, 24.7, 32.3], "LDA": [26.5, 26.5, 30.5]}, "mean_static_permittivity": {"r²SCAN+rVV10": 24.2, "PBEsol": 27.2, "LDA": 27.9}, "principal_static_permittivities": {"r²SCAN+rVV10": [19.1, 25.3, 28.3], "PBEsol": [21.5, 27.9, 32.3], "LDA": [22.8, 30.3, 30.5]}, "optical_permittivity_along_a_b_c": {"PBEsol on the r²SCAN+rVV10 structure": [5.11, 5.11, 5.32], "PBEsol": [5.11, 5.11, 5.31], "LDA": [5.13, 5.13, 5.27]}, "normal to the layers": {"static_permittivity's_numerical_range": {"r²SCAN+rVV10": [27.9, 28.8], "PBEsol": [31.7, 33.0], "LDA": [29.9, 31.1]}, "permittivity_between_fields_of_±1_MV_per_cm": {"r²SCAN+rVV10": 28.3, "PBEsol": 32.3, "LDA": 30.4}, "polarisation_gained_in_each_field_uC_per_cm2": {"r²SCAN+rVV10": [2.42, 2.42], "PBEsol": [2.78, 2.78], "LDA": [2.61, 2.61]}, "energy_stored_in_each_field_J_per_cm3": {"r²SCAN+rVV10": [1.21, 1.21], "PBEsol": [1.39, 1.39], "LDA": [1.3, 1.3]}}, "soft_mode_along_a_b_c_per_cm": {"r²SCAN+rVV10": [275, 275, 149], "PBEsol": [128, 128, 137], "LDA": [165, 165, 144]}, "its_share_of_the_ions'_permittivity": {"r²SCAN+rVV10": [0.16, 0.16, 0.19], "PBEsol": [0.1, 0.1, 0.26], "LDA": [0.1, 0.1, 0.24]}, "the_cell's_lowest_and_highest_optical_vibration_per_cm": {"PBEsol": [-20, 764]}, "gap_eV": {"r²SCAN+rVV10": 2.42, "PBEsol": 1.78, "LDA": 2.05, "HSE06": 3.41, "dielectric-dependent hybrid": 3.6}, "dielectric-dependent_hybrid's_share_of_exact_exchange": 0.193, "space_group": {"r²SCAN+rVV10": "Amm2, with a polar distortion", "PBEsol": "Amm2, with a polar distortion", "LDA": "Amm2, with a polar distortion"}, "a_b_c_A": {"r²SCAN+rVV10": [4.092, 4.092, 4.028], "PBEsol": [4.088, 4.088, 4.02], "LDA": [4.043, 4.043, 3.99]}, "angles_deg": {"r²SCAN+rVV10": [90.0, 90.0, 89.8], "PBEsol": [90.0, 90.0, 89.8], "LDA": [90.0, 90.0, 89.8]}, "volume_per_formula_unit_A3": {"r²SCAN+rVV10": 67.46, "PBEsol": 67.18, "LDA": 65.22}, "mean_polar_shift_of_Ti_along_a_b_c_A": {"r²SCAN+rVV10": [-0.143, -0.143, 0.0], "PBEsol": [-0.146, -0.146, 0.0], "LDA": [-0.126, -0.126, 0.0]}, "polarisation_of_the_ions'_shifts_by_formal_charges_uC_per_cm2": {"r²SCAN+rVV10": 14.4, "PBEsol": 15.0, "LDA": 13.3}, "mean_angle_at_the_anions_that_join_octahedra_deg": {"r²SCAN+rVV10": 175.2, "PBEsol": 175.1, "LDA": 175.7}, "what_explains_them_in_r²SCAN+rVV10": {"by_element": {"Ba": {"mean_bond_A": 2.875, "shortest_bond_A": 2.773, "coordination": 11.9, "largest_shift_A": 0.12, "mean_PBEsol_born_charge_along_a_b_c_e": [2.8, 2.8, 2.75]}, "Ti": {"mean_bond_A": 1.931, "shortest_bond_A": 1.85, "coordination": 4.7, "largest_shift_A": 0.21, "mean_PBEsol_born_charge_along_a_b_c_e": [5.49, 5.49, 5.87]}, "Sn": {"mean_bond_A": 2.055, "shortest_bond_A": 2.045, "coordination": 6.0, "largest_shift_A": 0.07, "mean_PBEsol_born_charge_along_a_b_c_e": [4.45, 4.45, 5.02]}, "O": {"largest_shift_A": 0.12, "mean_PBEsol_born_charge_along_a_b_c_e": [-2.59, -2.59, -2.73]}}, "framework's_bonds": {"ideal": 48, "lost": 0, "new": 0}, "valence_edge": {"over_the_mean_potential_at_the_oxygen_cores_eV": 122.01, "elements'_shares": {"O": 0.99}}, "conduction_edge": {"over_the_mean_potential_at_the_oxygen_cores_eV": 124.43, "elements'_shares": {"Sn": 0.46, "O": 0.3, "Ti": 0.24}}}, "changes": {"from": "perovskite BaTiO₃, stress-free", "1000 over the mean static permittivity": {"r²SCAN+rVV10": 20.8, "PBEsol": 18.8, "LDA": 24.7, "methods_agree_on_the_sign": "yes"}, "the gap, in eV": {"r²SCAN+rVV10": -0.33, "PBEsol": -0.54, "LDA": -0.08, "HSE06": -0.46, "dielectric-dependent hybrid": -0.28, "methods_agree_on_the_sign": "yes"}}, "r²SCAN+rVV10_structure": {"cell_A": [[4.1, 4.1, 0.0], [4.085, -4.085, 0.0], [0.0, 0.0, -16.112]], "fractional_positions": {"Ba": "0.9881 0.0000 0.7500; 0.9944 0.0000 0.5060; 0.0011 0.0000 0.2500; 0.9944 0.0000 0.9940; 0.4881 0.5000 0.7500; 0.4944 0.5000 0.5060; 0.5011 0.5000 0.2500; 0.4944 0.5000 0.9940", "Ti": "0.9716 0.5000 0.8715; 0.9716 0.5000 0.6285; 0.4716 0.0000 0.8715; 0.4716 0.0000 0.6285", "Sn": "0.0008 0.5000 0.3785; 0.0008 0.5000 0.1215; 0.5008 0.0000 0.3785; 0.5008 0.0000 0.1215", "O": "0.0099 0.5000 0.7500; 0.0073 0.5000 0.5076; 0.0015 0.5000 0.2500; 0.0073 0.5000 0.9924; 0.2620 0.2414 0.8716; 0.5099 0.0000 0.7500; 0.2620 0.2414 0.6284; 0.5073 0.0000 0.5076; 0.2508 0.2496 0.3783; 0.5015 0.0000 0.2500; 0.2508 0.2496 0.1217; 0.5073 0.0000 0.9924; 0.2620 0.7586 0.8716; 0.2620 0.7586 0.6284; 0.2508 0.7504 0.3783; 0.2508 0.7504 0.1217; 0.7620 0.2586 0.8716; 0.7620 0.7414 0.8716; 0.7620 0.2586 0.6284; 0.7620 0.7414 0.6284; 0.7508 0.2504 0.3783; 0.7508 0.7496 0.3783; 0.7508 0.2504 0.1217; 0.7508 0.7496 0.1217"}}, "notes_on_the_results": {"doubts": ["In PBEsol and the LDA a vibration is so flat that the space group, and the directions of any tilts or polarisation, aren't settled."]}, "run_times": ["a search with the learned potential PET-MAD, 3 runs (20 to 40 atoms): 73 to 132 s each on 16 vCPUs (AMD EPYC, Intel Xeon).", "PBEsol relaxation in VASP, 4 runs (40 atoms): 362 to 618 s each on 32 vCPUs (AMD EPYC, Intel Xeon).", "PBEsol forces on displaced atoms in VASP, 3 runs (40 atoms): 1,427 to 1,866 s each on 32 vCPUs (AMD EPYC).", "r²SCAN+rVV10 relaxation in VASP (40 atoms): 1,643 s on 32 vCPUs (Intel Xeon).", "PBEsol permittivity and Born charges by perturbation theory in VASP, 2 runs (40 atoms): 2,812 to 3,163 s each on 32 vCPUs (AMD EPYC, Intel Xeon).", "r²SCAN+rVV10 forces on displaced atoms in VASP, 4 runs (40 atoms): 898 to 1,543 s each on 32 vCPUs (AMD EPYC, Intel Xeon).", "r²SCAN+rVV10 relaxation under constant forces in VASP (40 atoms): 1,200 s on 32 vCPUs (AMD EPYC).", "r²SCAN+rVV10 levels on a fine mesh in VASP (40 atoms): 694 s on 32 vCPUs (AMD EPYC).", "PBEsol relaxation under constant forces in VASP (40 atoms): 332 s on 32 vCPUs (AMD EPYC).", "PBEsol levels on a fine mesh in VASP, 2 runs (40 atoms): 437 to 486 s each on 32 vCPUs (AMD EPYC).", "LDA relaxation in VASP (40 atoms): 602 s on 32 vCPUs (AMD EPYC).", "LDA forces on displaced atoms in VASP, 2 runs (40 atoms): 179 to 1,203 s each on 32 vCPUs (AMD EPYC, Intel Xeon).", "LDA permittivity and Born charges by perturbation theory in VASP (40 atoms): 1,653 s on 32 vCPUs (AMD EPYC).", "LDA relaxation under constant forces in VASP (40 atoms): 417 s on 32 vCPUs (AMD EPYC).", "LDA levels on a fine mesh in VASP (40 atoms): 341 s on 32 vCPUs (AMD EPYC).", "HSE06 single point in VASP, 3 runs (20 to 40 atoms): 410 to 2,579 s each on 32 vCPUs (AMD EPYC).", "dielectric-dependent hybrid single point in VASP (40 atoms): 2,673 s on 32 vCPUs (Intel Xeon).", "PBEsol relaxation in VASP, 7 runs (20 atoms): 140 to 409 s each on 16 vCPUs (AMD EPYC, Intel Xeon).", "PBEsol forces on displaced atoms in VASP, 4 runs (20 atoms): 578 to 845 s each on 16 vCPUs (AMD EPYC).", "r²SCAN+rVV10 relaxation in VASP, 2 runs (20 atoms): 628 to 1,662 s each on 16 vCPUs (AMD EPYC).", "PBEsol permittivity and Born charges by perturbation theory in VASP, 2 runs (20 atoms): 1,086 to 1,120 s each on 16 vCPUs (AMD EPYC, Intel Xeon).", "r²SCAN+rVV10 forces on displaced atoms in VASP, 4 runs (20 atoms): 716 to 1,218 s each on 16 vCPUs (AMD EPYC).", "LDA relaxation in VASP, 2 runs (20 atoms): 174 to 349 s each on 16 vCPUs (AMD EPYC, Intel Xeon).", "LDA forces on displaced atoms in VASP, 2 runs (20 atoms): 438 to 547 s each on 16 vCPUs (AMD EPYC).", "PBEsol levels on a fine mesh in VASP, 2 runs (20 atoms): 127 to 291 s each on 16 vCPUs (AMD EPYC, Intel Xeon)."]}